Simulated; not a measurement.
{"formula": "Hf2Ni2Pd2InAl", "space_group": "P-4m2", "property": "relaxed structure and formation energy", "method": {"name": "r²SCAN", "program": "dft", "known_error": "On alloys and other crystals with few anions or none in our tests, it missed measured formation enthalpies by 0.05 eV per atom and volumes by 1.5% on average. Its competing phases and elements may have used any of our builds. Put on one zero, their energies agreed within 0.13 meV per atom in nine of ten, but about one magnetic run in fifty ended in another state."}, "notes": ["A learned potential took the relaxation's first steps, and DFT finished it. No distortion of lower symmetry was looked for, except any that an order of spins or orbitals brings, so the crystal may be unstable against one.", "The values with spin–orbit coupling rest on a further run, with no atom moved. All the others leave it out.", "The hull is built from a list of measured and predicted phases of these elements, in the same method. Most of those were relaxed by a learned potential and then loosely by DFT, which in a few left the potential's cell as it was.", "In our tests the cohesive energies of 22 transition metals missed by 0.4 eV per atom on average, and a compound carries its elements' errors in proportion.", "The states at the Fermi level are averaged over about 0.1 eV.", "A label such as Hf1 counts that element's sites, in the structure's order.", "Our list of phases has no other structure of this formula, so none was compared."], "values": {"formation_energy_eV_per_atom": -0.624, "energy_above_hull_meV_per_atom": 68, "cohesive_energy_eV_per_atom": 5.15, "band_gap_eV": 0.0, "states_at_fermi_level_per_eV_per_atom": 0.59, "unenhanced_sommerfeld_coefficient_mJ_per_K2_per_mol_of_atoms": 1.39, "density_g_per_cm3": 10.91, "volume_Å3_per_atom": 15.77, "magnetic_order": "none", "formation_energy_with_spin_orbit_eV_per_atom": -0.626, "band_gap_with_spin_orbit_eV": 0.0, "states_at_fermi_level_with_spin_orbit_per_eV_per_atom": 0.59, "dimensions_of_bonding": 3, "is_polar": false, "nearest_neighbours_Å": {"Hf–Ni": 2.68, "Hf–Pd": 2.68, "Pd–Al": 2.68, "Ni–In": 2.79}, "neighbours": {"Hf1": "4 Ni at 2.79 Å, 4 Pd at 2.80 Å, 4 In at 3.14 Å and 2 Al at 3.19 Å", "Hf2": "4 Pd at 2.68 Å, 4 Ni at 2.68 Å, 4 Al at 3.14 Å and 2 In at 3.19 Å", "Ni": "4 Hf (2 at 2.68 and 2 at 2.79 Å), 2 Al at 2.68 Å, 2 In at 2.79 Å and 5 Pd (1 at 2.99 and 4 at 3.14 Å)", "Pd": "4 Hf (2 at 2.68 and 2 at 2.80 Å), 2 Al at 2.68 Å, 2 In at 2.80 Å and 5 Ni (1 at 2.99 and 4 at 3.14 Å)", "In": "4 Ni at 2.79 Å, 4 Pd at 2.80 Å and 6 Hf (4 at 3.14 and 2 at 3.19 Å)", "Al": "4 Pd at 2.68 Å, 4 Ni at 2.68 Å and 6 Hf (4 at 3.14 and 2 at 3.19 Å)"}, "lowest_mixture_of_other_formulas": [{"formula": "Ni2HfAl", "space_group": "P6_3/mmc", "share_of_atoms": 0.5, "formation_energy_eV_per_atom": -0.653, "structure_is_from": "Alexandria"}, {"formula": "Pd2HfIn", "space_group": "Fm-3m", "share_of_atoms": 0.5, "formation_energy_eV_per_atom": -0.733, "structure_is_from": "the Materials Project"}], "energy_above_that_mixture_meV_per_atom": 68}, "structure": {"cell": {"a": 4.447, "c": 6.378}, "sites": [["Hf", "1a", 0, 0, 0], ["Hf", "1c", 0.5, 0.5, 0.5], ["Ni", "2g", 0, 0.5, 0.2653], ["Pd", "2g", 0, 0.5, 0.7343], ["In", "1b", 0.5, 0.5, 0], ["Al", "1d", 0, 0, 0.5]], "relaxed_in": "r²SCAN", "before_relaxation": {"source": "a calculated one from the Open Quantum Materials Database", "space_group": "P-4m2", "cell": {"a": 4.49, "c": 6.38}, "sites": [["Hf", "1a", 0, 0, 0], ["Hf", "1c", 0.5, 0.5, 0.5], ["Ni", "2g", 0, 0.5, 0.262], ["Pd", "2g", 0, 0.5, 0.732], ["In", "1b", 0.5, 0.5, 0], ["Al", "1d", 0, 0, 0.5]]}}, "notes_on_the_results": {"notes": ["The formation energy is relative to hcp Hf, ferromagnetic fcc Ni, fcc Pd (ferromagnetic in r²SCAN, unlike the real metal; the moments lower that metal by about 10 meV per Pd atom), tetragonal In and fcc Al.", "No lower state came from starting with parallel or opposed spins."]}, "run_times": {"relaxation_and_ground_state": ["The learned potential PET-OMat, first guess at the structure, which DFT may not use (8 atoms): 13 s on 4 vCPUs (Intel Xeon).", "r²SCAN single point, 9 runs: from 13 s (8 atoms, 256 k-points, light settings) to 54 s (16 atoms, 128 k-points, spin-polarised, light settings) on 4 vCPUs (AMD EPYC), summing to 4.2 min.", "r²SCAN single point, 2 runs (16 atoms, 128 k-points, spin-polarised, light settings): 12 to 18 s each on 16 vCPUs (AMD EPYC).", "r²SCAN relaxation (8 atoms, 294 k-points, 4 steps): 28 s on 4 vCPUs (AMD EPYC).", "r²SCAN relaxation (8 atoms, 720 k-points, 4 steps): 11 s on 16 vCPUs (AMD EPYC).", "r²SCAN single point with band energies (8 atoms, 384 k-points, bands at 186 k-points): 46 s on 4 vCPUs (AMD EPYC).", "r²SCAN single point with density of states (8 atoms, 245 k-points, 1,960-point k-mesh for the density of states): 32 s on 4 vCPUs (AMD EPYC).", "r²SCAN+SOC single point with density of states (8 atoms, 245 k-points, 1,960-point k-mesh for the density of states): 34 s on 16 vCPUs (AMD EPYC).", "Together these used 45 vCPU-minutes."]}}